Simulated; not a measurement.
{"formula": "NaPb2SbBr8", "space_group": "P2/m", "property": "refractive index and optical absorption", "method": {"name": "r²SCAN with spin–orbit coupling, by independent particles, with the shift that would give HSE06's gap without the coupling, and without excitons, local fields or phonons", "program": "dft", "known_error": "In our tests it missed 15 measured gaps of compounds of Tl, Pb or Bi by 0.4 eV on average, mostly too low, and eight refractive indices were 4% too high."}, "notes": ["Each transition is smeared by 0.1 eV, which limits how well an onset is placed.", "In our tests on five halides of Tl or Pb, HSE06's gap with the coupling was 0.4 to 1.0 eV narrower than the measured one.", "The remaining notes are on the crystal's structure and ground state.", "Without spin–orbit coupling, the gap in r²SCAN+rVV10 of a halide of Tl or Pb is typically about 10% too narrow.", "With spin–orbit coupling a gap in r²SCAN+rVV10 is usually too narrow, so it needn't be nearer the real one than the gap without."], "structure": {"cell": {"a": 6.67, "b": 8.656, "c": 7.044, "beta": 90.5}, "sites": [["Na", "1a", 0, 0, 0], ["Pb", "2l", 0.5, 0.2454, 0.5], ["Sb", "1b", 0, 0.5, 0], ["Br", "2m", 0.2488, 0, 0.6555], ["Br", "2n", 0.2252, 0.5, 0.6649], ["Br", "4o", 0.2437, 0.261, 0.1424]], "relaxed_in": "r²SCAN+rVV10", "starting_structure": "a calculated one from the Alexandria database"}, "values": {"refractive_index_at_long_wavelengths": 2.28, "electronic_permittivity": 5.19, "refractive_index_at_589_nm": 2.52, "refractive_index_at_589_nm_by_polarisation": {"along b": 2.45, "at 16° from a": 2.55, "at 17° from c": 2.56}, "birefringence_at_long_wavelengths": 0.033, "birefringence_at_589_nm": 0.101, "abbe_number": null, "onset_of_direct_absorption_at_1_per_μm_eV": 2.68, "onset_above_band_gap_eV": 0.48, "onset_of_direct_absorption_at_10_per_μm_eV": 2.71, "direct_absorption_at_589_nm_per_μm": 0, "efficiency_of_an_ideal_solar_cell_0.5_μm_thick_by_direct_absorption_percent": 7.2}, "ground_state": {"method": "r²SCAN+rVV10", "program": "dft", "energy_above_hull_meV_per_atom": 44, "magnetic_order": "none"}, "notes_on_the_results": {"notes": ["Every transition is moved up by 0.36 eV, which without the coupling would make the least direct gap 3.03 eV, as in HSE06. The coupling narrows r²SCAN's least direct gap by 0.35 eV, to 2.32 eV, which the shift makes 2.68 eV. It narrows r²SCAN's band gap by 0.48 eV, and the same change turns the 2.68 eV in HSE06 into 2.19 eV.", "Up to 10 eV, the mean ε₂, smoothed by 0.1 eV, has a peak of 6.4 at 4.8 eV.", "The mean index rises by 0.3906 from 656 to 486 nm, for an Abbe number of 3.9, which doesn't count, since the crystal absorbs at or near those wavelengths.", "Sunlight (AM1.5G) offers 10.7 mA/cm² above the band gap of 2.19 eV, of which a film 500 nm thick on a mirror, with no reflection at its front, absorbs 4.2 by direct transitions. With only the radiative loss of a perfect absorber with that gap, a film's efficiency would be 7.2%. With so indirect a gap a real film also absorbs with a phonon's help, as silicon does, and could be far more efficient.", "Without the coupling, by the same functional and shift, absorption would reach 1 per μm at 3.03 eV, which is 0.35 eV above its band gap of 2.68 eV; the index at 589 nm would be 2.41; the Abbe number would be 7.7; a film's efficiency would be 3.6%."]}, "run_times": {"this_property": ["r²SCAN single point, 2 runs (12 atoms): 12 s (24 k-points) and 29 s (96 k-points) on 4 vCPUs (Intel Xeon).", "r²SCAN single point with band energies, 2 runs (12 atoms, 24 k-points): 7 s (bands at 50 k-points) and 13 s (bands at 69 k-points) on 16 vCPUs (Intel Xeon).", "r²SCAN single point with band energies (12 atoms, 24 k-points, bands at 17 k-points): 23 s on 4 vCPUs (Intel Xeon).", "HSE06 single point with band energies (12 atoms, 36 k-points, bands at 7 k-points): 30 s on 16 vCPUs (Intel Xeon).", "r²SCAN+SOC single point with band energies (12 atoms, 24 k-points, with a search for the band edges over many further k-points): 17 s on 16 vCPUs (Intel Xeon).", "r²SCAN+SOC single point with independent-particle optics (12 atoms, 72 k-points, 576-point k-mesh for the optics, 248 bands): 9.6 min on 16 vCPUs (Intel Xeon).", "r²SCAN single point with independent-particle optics (12 atoms, 72 k-points, 576-point k-mesh for the optics, 124 bands): 42 s on 16 vCPUs (AMD EPYC).", "r²SCAN single point with independent-particle optics (12 atoms, 48 k-points, 24-point k-mesh for the optics, 124 bands, k·p interpolation between the k-points): 2.3 min on 4 vCPUs (Intel Xeon).", "Together these used 3.3 vCPU-hours."]}}